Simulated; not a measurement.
{"formula": "ZnSe", "space_group": "F-43m", "property": "the electronic and static permittivities, Born charges and optical vibrations at Γ", "method": {"name": "the dielectric response, starting from the crystal as relaxed in r²SCAN+rVV10", "program": "our DFT code", "run_in": "r²SCAN+rVV10", "as_run": ["Our DFT code calculated the response to a field by perturbation theory in r²SCAN, and the vibrations at Γ from displacements in r²SCAN+rVV10, for the relaxed crystal."], "by_quantity": ["birefringence: r²SCAN, of the electrons alone, at long wavelengths; in size", "electronic permittivity: r²SCAN", "refractive index: r²SCAN, of the electrons alone, at long wavelengths"], "in_general": "Perturbation theory gives the electronic permittivity and, except in most magnets, the Born charges. Where it can't take the ground state's functional, another stands in. Harmonic vibrations give the ions' part. Against measurements, r²SCAN's electronic permittivity was typically 5% off (HSE06's 2%), at worst 31% high or 66% low, and the top frequency 3%. Across 120 crystals, r²SCAN's static permittivity was typically 4% off below 20, and 21% above. Our DFT code gives the electrons' response and force constants. A repeat uses VASP. Our own scripts take slopes where runs give only forces or Berry phases, impose symmetry and sum rules, find the modes, and apply Gonze and Lee's formulas."}, "notes": ["Our DFT code calculated the response to a field by perturbation theory in r²SCAN, and the vibrations at Γ from displacements in r²SCAN+rVV10, for the relaxed crystal."], "values": {"electronic_permittivity": "6.39 (in r²SCAN)", "static_permittivity": 9.3, "refractive_index": "2.528 (in r²SCAN)", "birefringence": "0 (in r²SCAN)", "lowest_optical_vibration_at_Γ_in_cm⁻¹": 209, "highest_vibration_at_Γ_without_the_longitudinal_shift_in_cm⁻¹": 209, "highest_vibration_at_Γ_with_the_longitudinal_shift_in_cm⁻¹": 252}, "structure": {"cell": {"a": 5.641}, "sites": [["Zn", "4a", 0, 0, 0], ["Se", "4c", 0.25, 0.25, 0.25]], "relaxed_in": "r²SCAN+rVV10", "starting_structure": "a measured one from the Crystallography Open Database"}, "notes_on_the_results": {"notes": ["Electronic permittivity ε∞, with the ions held: 6.39. Well below the gap and above the vibrations, the mean gives a refractive index of 2.528.", "Born charges in e, as means over directions: Zn +2.03, Se −2.03.", "Static permittivity, with the ions free and the cell held: 9.30. The ions' part comes from the vibration at 209 cm⁻¹, whose kinetic energy is 55% Zn and 45% Se.", "Optical vibrations at Γ, without the longitudinal shift, in cm⁻¹: 209* (×3). Those marked * are infrared-active. With the field that a long polar wave brings, the highest frequency in any direction is 252 cm⁻¹."]}, "run_times": {"this_calculation": ["Our DFT code, r²SCAN+rVV10 finite-difference Γ-point phonons with their ground state (2 atoms, 7×7×7 k-mesh): 14 s on 4 vCPUs (Intel Xeon).", "Our DFT code, r²SCAN DFPT permittivity and Born charges with their ground state (2 atoms, 7×7×7 k-mesh, 8×8×8 k-mesh for the field's response in a reduced basis): 22 s on 4 vCPUs (Intel Xeon).", "Together these used 2.4 vCPU-minutes."]}}